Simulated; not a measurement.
{"material": "amorphous B₀.₉Mg₀.₁O₁.₄₅ on GaN", "family": "amorphous insulators on GaN and silicon carbide", "design": {"channel": "GaN", "host": "B", "guest": "Mg", "share": 0.1, "nitrogen": 0}, "what": "one periodic stack of amorphous B₀.₉Mg₀.₁O₁.₄₅ and GaN(0001), with two interfaces", "formula": "Ga120Mg6B52H18N120O93", "method": "Quenched from the melt with the learned potential PET-MAD, and partly relaxed in r²SCAN with the channel's inner planes held. The barriers use this stack's line-up, HSE06 edges for the channel, and dielectric-dependent PBE0 edges for the vibrating glass. The channel is two mirrored halves, whose backs are capped with hydrogen and face each other across a gap.", "check_against_measurements": {"summary": "Barriers for holes were compared with 18 photoemission values from three groups, mostly of simple oxides on GaN. A change of insulator within one group's values was 0.63 eV off, against 1.03 eV for predicting no change, but among the metal oxides alone it was hardly better than predicting no change. Barriers for electrons failed the same check (1.6 eV off, no better than no change), and oxynitrides, the interface's own dipole and the other properties are unchecked.", "properties": {"barrier for holes": {"bar": "missed, with an error in a change of 0.63 eV, where 0.5 was allowed and predicting no change gives 1.03", "least_change_taken_as_resolved": "0.65 eV"}}, "failed": {"barrier for electrons": "an error in a change of 1.63 eV, against a bar of 0.50 and 1.60 for predicting no change"}}, "known_limit": "Against 12 measured cases on GaN and SiC, ten of this method's conduction edges were within about 0.8 eV, as often high as low. MgO's was about 3 eV too low, and that of an oxide of Al and Ti 1.5 eV too high. So a change in the barrier for electrons between insulators was no better than predicting none.", "caveats": ["By our own rule, a cell is partly crystallised if its cations' strongest Bragg peak is over half a perfect crystal's. Glassy ones have 0.15 to 0.4 of it, and some lie between.", "The hybrid's gaps of these glasses can miss those of real films by about 2 eV either way. Silica's is 9.9 eV against a measured 8.9 (Afanas'ev and Stesmans, 2000), and MgO's barriers on GaN are 2.3 eV for holes and 0.1 for electrons, against a measured 1.2 and 2.8 (Supardan and colleagues, 2019)."], "quench_ps": 14.4, "partly_crystallised": false, "strongest_bragg_peak_of_the_cations": 0.179, "barriers_ev": {"electrons": 3.345, "holes": 3.046}, "r2scan_gap_at_one_k_point_ev": 2.037, "largest_force_left_ev_angstrom": 0.092, "structure_from_learned_potential": {"lattice_angstrom": [[9.567, 5.524, 0.0], [-9.567, 5.524, 0.0], [0.0, 0.0, 48.782]], "sites_fractional": [["Ga", 0.9986, 0.4923, 0.577], ["Ga", 0.1637, 0.8318, 0.5748], ["Ga", 0.0001, 0.003, 0.5748], ["Ga", 0.1653, 0.3363, 0.575], ["Ga", 0.3349, 0.6656, 0.5748], ["Ga", 0.3291, 0.1635, 0.5753], ["Ga", 0.4958, 0.4935, 0.5731], ["Ga", 0.6622, 0.8291, 0.5746], ["Ga", 0.4995, 0.0006, 0.574], ["Ga", 0.6658, 0.3322, 0.5734], ["Ga", 0.8416, 0.6672, 0.5754], ["Ga", 0.8341, 0.1654, 0.5729], ["N", 0.165, 0.6648, 0.5637], ["N", 0.3309, 0.996, 0.5617], ["N", 0.1664, 0.1705, 0.5617], ["N", 0.3337, 0.5013, 0.561], ["N", 0.5005, 0.8342, 0.5614], ["N", 0.4967, 0.3264, 0.5611], ["N", 0.6689, 0.6635, 0.5636], ["N", 0.8297, 0.9927, 0.5618], ["N", 0.6668, 0.1657, 0.5614], ["N", 0.8349, 0.4979, 0.5623], ["N", 0.0011, 0.8353, 0.5611], ["N", 0.9981, 0.3311, 0.5605], ["Ga", 0.166, 0.6662, 0.5227], ["Ga", 0.3327, 0.9994, 0.5219], ["Ga", 0.1668, 0.1677, 0.5221], ["Ga", 0.3326, 0.4998, 0.5216], ["Ga", 0.5, 0.8335, 0.5217], ["Ga", 0.4991, 0.3315, 0.5215], ["Ga", 0.6676, 0.6665, 0.5224], ["Ga", 0.8333, 0.9988, 0.5218], ["Ga", 0.6669, 0.1665, 0.5216], ["Ga", 0.8344, 0.4998, 0.5223], ["Ga", 0.0004, 0.8338, 0.5217], ["Ga", 0.0003, 0.3337, 0.5215], ["N", 0.0, 0.5, 0.5088], ["N", 0.1667, 0.8333, 0.5088], ["N", 0.0, 0.0, 0.5088], ["N", 0.1667, 0.3333, 0.5088], ["N", 0.3333, 0.6667, 0.5088], ["N", 0.3333, 0.1667, 0.5088], ["N", 0.5, 0.5, 0.5088], ["N", 0.6667, 0.8333, 0.5088], ["N", 0.5, 0.0, 0.5088], ["N", 0.6667, 0.3333, 0.5088], ["N", 0.8333, 0.6667, 0.5088], ["N", 0.8333, 0.1667, 0.5088], ["Ga", 0.0, 0.5, 0.4687], ["Ga", 0.1667, 0.8333, 0.4687], ["Ga", 0.0, 0.0, 0.4687], ["Ga", 0.1667, 0.3333, 0.4687], ["Ga", 0.3333, 0.6667, 0.4687], ["Ga", 0.3333, 0.1667, 0.4687], ["Ga", 0.5, 0.5, 0.4687], ["Ga", 0.6667, 0.8333, 0.4687], ["Ga", 0.5, 0.0, 0.4687], ["Ga", 0.6667, 0.3333, 0.4687], ["Ga", 0.8333, 0.6667, 0.4687], ["Ga", 0.8333, 0.1667, 0.4687], ["N", 0.1667, 0.6667, 0.4556], ["N", 0.3333, 1.0, 0.4556], ["N", 0.1667, 0.1667, 0.4556], ["N", 0.3333, 0.5, 0.4556], ["N", 0.5, 0.8333, 0.4556], ["N", 0.5, 0.3333, 0.4556], ["N", 0.6667, 0.6667, 0.4556], ["N", 0.8333, 1.0, 0.4556], ["N", 0.6667, 0.1667, 0.4556], ["N", 0.8333, 0.5, 0.4556], ["N", 0.0, 0.8333, 0.4556], ["N", 1.0, 0.3333, 0.4556], ["Ga", 0.1667, 0.6667, 0.4154], ["Ga", 0.3333, 1.0, 0.4154], ["Ga", 0.1667, 0.1667, 0.4154], ["Ga", 0.3333, 0.5, 0.4154], ["Ga", 0.5, 0.8333, 0.4154], ["Ga", 0.5, 0.3333, 0.4154], ["Ga", 0.6667, 0.6667, 0.4154], ["Ga", 0.8333, 1.0, 0.4154], ["Ga", 0.6667, 0.1667, 0.4154], ["Ga", 0.8333, 0.5, 0.4154], ["Ga", 0.0, 0.8333, 0.4154], ["Ga", 1.0, 0.3333, 0.4154], ["N", 0.0, 0.5, 0.4023], ["N", 0.1667, 0.8333, 0.4023], ["N", 0.0, 0.0, 0.4023], ["N", 0.1667, 0.3333, 0.4023], ["N", 0.3333, 0.6667, 0.4023], ["N", 0.3333, 0.1667, 0.4023], ["N", 0.5, 0.5, 0.4023], ["N", 0.6667, 0.8333, 0.4023], ["N", 0.5, 0.0, 0.4023], ["N", 0.6667, 0.3333, 0.4023], ["N", 0.8333, 0.6667, 0.4023], ["N", 0.8333, 0.1667, 0.4023], ["Ga", 0.0, 0.5, 0.3622], ["Ga", 0.1667, 0.8333, 0.3622], ["Ga", 0.0, 0.0, 0.3622], ["Ga", 0.1667, 0.3333, 0.3622], ["Ga", 0.3333, 0.6667, 0.3622], ["Ga", 0.3333, 0.1667, 0.3622], ["Ga", 0.5, 0.5, 0.3622], ["Ga", 0.6667, 0.8333, 0.3622], ["Ga", 0.5, 0.0, 0.3622], ["Ga", 0.6667, 0.3333, 0.3622], ["Ga", 0.8333, 0.6667, 0.3622], ["Ga", 0.8333, 0.1667, 0.3622], ["N", 0.1667, 0.6667, 0.3491], ["N", 0.3333, 1.0, 0.3491], ["N", 0.1667, 0.1667, 0.3491], ["N", 0.3333, 0.5, 0.3491], ["N", 0.5, 0.8333, 0.3491], ["N", 0.5, 0.3333, 0.3491], ["N", 0.6667, 0.6667, 0.3491], ["N", 0.8333, 1.0, 0.3491], ["N", 0.6667, 0.1667, 0.3491], ["N", 0.8333, 0.5, 0.3491], ["N", 0.0, 0.8333, 0.3491], ["N", 1.0, 0.3333, 0.3491], ["H", 0.3333, 1.0, 0.3282], ["H", 0.1667, 0.1667, 0.3282], ["H", 0.3333, 0.5, 0.3282], ["H", 0.5, 0.8333, 0.3282], ["H", 0.6667, 0.6667, 0.3282], ["H", 0.6667, 0.1667, 0.3282], ["H", 0.8333, 0.5, 0.3282], ["H", 0.0, 0.8333, 0.3282], ["H", 1.0, 0.3333, 0.3282], ["Ga", 0.0116, 0.502, 0.0003], ["Ga", 0.1611, 0.8291, 0.9995], ["Ga", 0.9906, 0.9891, 0.9968], ["Ga", 0.186, 0.3322, 0.994], ["Ga", 0.3394, 0.6721, 0.0019], ["Ga", 0.338, 0.1855, 0.9997], ["Ga", 0.4871, 0.4805, 0.0004], ["Ga", 0.6602, 0.8308, 0.0006], ["Ga", 0.4982, 0.9991, 0.0001], ["Ga", 0.6737, 0.3324, 0.0018], ["Ga", 0.8225, 0.654, 0.9988], ["Ga", 0.8378, 0.1657, 0.0064], ["N", 0.1703, 0.6692, 0.0139], ["N", 0.3296, 0.0045, 0.0105], ["N", 0.1558, 0.1568, 0.0113], ["N", 0.3311, 0.5014, 0.0134], ["N", 0.5011, 0.8395, 0.015], ["N", 0.5113, 0.3315, 0.0159], ["N", 0.6569, 0.6591, 0.012], ["N", 0.832, 0.9959, 0.0135], ["N", 0.6683, 0.1631, 0.0134], ["N", 0.8433, 0.4995, 0.013], ["N", 0.9904, 0.8246, 0.0118], ["N", 0.005, 0.3335, 0.0126], ["Ga", 0.1673, 0.6672, 0.0535], ["Ga", 0.3325, 0.0011, 0.0521], ["Ga", 0.1641, 0.1657, 0.0517], ["Ga", 0.3324, 0.4994, 0.0529], ["Ga", 0.5003, 0.8343, 0.054], ["Ga", 0.5009, 0.3332, 0.0544], ["Ga", 0.6649, 0.6649, 0.0525], ["Ga", 0.8339, 0.998, 0.0536], ["Ga", 0.6656, 0.1661, 0.0539], ["Ga", 0.8353, 0.5007, 0.0531], ["Ga", 0.9984, 0.8324, 0.0522], ["Ga", 0.0031, 0.3354, 0.053], ["N", 0.0, 0.5, 0.0664], ["N", 0.1667, 0.8333, 0.0664], ["N", 0.0, 0.0, 0.0664], ["N", 0.1667, 0.3333, 0.0664], ["N", 0.3333, 0.6667, 0.0664], ["N", 0.3333, 0.1667, 0.0664], ["N", 0.5, 0.5, 0.0664], ["N", 0.6667, 0.8333, 0.0664], ["N", 0.5, 0.0, 0.0664], ["N", 0.6667, 0.3333, 0.0664], ["N", 0.8333, 0.6667, 0.0664], ["N", 0.8333, 0.1667, 0.0664], ["Ga", 0.0, 0.5, 0.1065], ["Ga", 0.1667, 0.8333, 0.1065], ["Ga", 0.0, 0.0, 0.1065], ["Ga", 0.1667, 0.3333, 0.1065], ["Ga", 0.3333, 0.6667, 0.1065], ["Ga", 0.3333, 0.1667, 0.1065], ["Ga", 0.5, 0.5, 0.1065], ["Ga", 0.6667, 0.8333, 0.1065], ["Ga", 0.5, 0.0, 0.1065], ["Ga", 0.6667, 0.3333, 0.1065], ["Ga", 0.8333, 0.6667, 0.1065], ["Ga", 0.8333, 0.1667, 0.1065], ["N", 0.1667, 0.6667, 0.1196], ["N", 0.3333, 1.0, 0.1196], ["N", 0.1667, 0.1667, 0.1196], ["N", 0.3333, 0.5, 0.1196], ["N", 0.5, 0.8333, 0.1196], ["N", 0.5, 0.3333, 0.1196], ["N", 0.6667, 0.6667, 0.1196], ["N", 0.8333, 1.0, 0.1196], ["N", 0.6667, 0.1667, 0.1196], ["N", 0.8333, 0.5, 0.1196], ["N", 0.0, 0.8333, 0.1196], ["N", 1.0, 0.3333, 0.1196], ["Ga", 0.1667, 0.6667, 0.1597], ["Ga", 0.3333, 1.0, 0.1597], ["Ga", 0.1667, 0.1667, 0.1597], ["Ga", 0.3333, 0.5, 0.1597], ["Ga", 0.5, 0.8333, 0.1597], ["Ga", 0.5, 0.3333, 0.1597], ["Ga", 0.6667, 0.6667, 0.1597], ["Ga", 0.8333, 1.0, 0.1597], ["Ga", 0.6667, 0.1667, 0.1597], ["Ga", 0.8333, 0.5, 0.1597], ["Ga", 0.0, 0.8333, 0.1597], ["Ga", 1.0, 0.3333, 0.1597], ["N", 0.0, 0.5, 0.1728], ["N", 0.1667, 0.8333, 0.1728], ["N", 0.0, 0.0, 0.1728], ["N", 0.1667, 0.3333, 0.1728], ["N", 0.3333, 0.6667, 0.1728], ["N", 0.3333, 0.1667, 0.1728], ["N", 0.5, 0.5, 0.1728], ["N", 0.6667, 0.8333, 0.1728], ["N", 0.5, 0.0, 0.1728], ["N", 0.6667, 0.3333, 0.1728], ["N", 0.8333, 0.6667, 0.1728], ["N", 0.8333, 0.1667, 0.1728], ["Ga", 0.0, 0.5, 0.213], ["Ga", 0.1667, 0.8333, 0.213], ["Ga", 0.0, 0.0, 0.213], ["Ga", 0.1667, 0.3333, 0.213], ["Ga", 0.3333, 0.6667, 0.213], ["Ga", 0.3333, 0.1667, 0.213], ["Ga", 0.5, 0.5, 0.213], ["Ga", 0.6667, 0.8333, 0.213], ["Ga", 0.5, 0.0, 0.213], ["Ga", 0.6667, 0.3333, 0.213], ["Ga", 0.8333, 0.6667, 0.213], ["Ga", 0.8333, 0.1667, 0.213], ["N", 0.1667, 0.6667, 0.2261], ["N", 0.3333, 1.0, 0.2261], ["N", 0.1667, 0.1667, 0.2261], ["N", 0.3333, 0.5, 0.2261], ["N", 0.5, 0.8333, 0.2261], ["N", 0.5, 0.3333, 0.2261], ["N", 0.6667, 0.6667, 0.2261], ["N", 0.8333, 1.0, 0.2261], ["N", 0.6667, 0.1667, 0.2261], ["N", 0.8333, 0.5, 0.2261], ["N", 0.0, 0.8333, 0.2261], ["N", 1.0, 0.3333, 0.2261], ["H", 0.3333, 1.0, 0.247], ["H", 0.1667, 0.1667, 0.247], ["H", 0.3333, 0.5, 0.247], ["H", 0.5, 0.8333, 0.247], ["H", 0.6667, 0.6667, 0.247], ["H", 0.6667, 0.1667, 0.247], ["H", 0.8333, 0.5, 0.247], ["H", 0.0, 0.8333, 0.247], ["H", 1.0, 0.3333, 0.247], ["B", 0.2436, 0.1138, 0.8659], ["O", 0.6198, 0.5788, 0.8406], ["O", 0.0099, 0.7755, 0.7346], ["B", 0.44, 0.6741, 0.7753], ["B", 0.1526, 0.5901, 0.807], ["O", 0.8592, 0.7164, 0.6968], ["B", 0.4998, 0.0853, 0.9419], ["B", 0.7057, 0.299, 0.7157], ["O", 0.8362, 0.4057, 0.721], ["B", 0.1237, 0.1351, 0.7558], ["O", 0.0156, 0.9491, 0.6778], ["B", 0.39, 0.6533, 0.9432], ["O", 0.6101, 0.2091, 0.7337], ["O", 0.5682, 0.7283, 0.7867], ["B", 0.7103, 0.6283, 0.8623], ["B", 0.7279, 0.8413, 0.6377], ["O", 0.5013, 0.0121, 0.6116], ["O", 0.8989, 0.1536, 0.8382], ["B", 0.0944, 0.2868, 0.6661], ["O", 0.457, 0.5332, 0.6527], ["O", 0.9876, 0.747, 0.6556], ["O", 0.0292, 0.7935, 0.8301], ["O", 0.3463, 0.5346, 0.779], ["B", 0.3506, 0.24, 0.7355], ["O", 0.6566, 0.5611, 0.8863], ["B", 0.2664, 0.4529, 0.7998], ["O", 0.0334, 0.7666, 0.7831], ["O", 0.1119, 0.3531, 0.9614], ["B", 0.5944, 0.3141, 0.6343], ["B", 0.3961, 0.3313, 0.8065], ["B", 0.6408, 0.5393, 0.8156], ["O", 0.7723, 0.6785, 0.745], ["O", 0.5803, 0.4169, 0.6471], ["O", 0.9582, 0.557, 0.7579], ["B", 0.8666, 0.2411, 0.8226], ["B", 0.0079, 0.6858, 0.9022], ["O", 0.1686, 0.4776, 0.8126], ["Mg", 0.8925, 0.8291, 0.7745], ["B", 0.4179, 0.7351, 0.6764], ["O", 0.0487, 0.7347, 0.8759], ["O", 0.4039, 0.2144, 0.8092], ["Mg", 0.9399, 0.0982, 0.8001], ["B", 0.0629, 0.3895, 0.6241], ["Mg", 0.6834, 0.5927, 0.6737], ["B", 0.5772, 0.0921, 0.6317], ["B", 0.4802, 0.3922, 0.7154], ["O", 0.6622, 0.867, 0.9649], ["O", 0.2853, 0.1054, 0.6112], ["O", 0.6694, 0.0144, 0.7107], ["O", 0.7617, 0.5739, 0.8026], ["O", 0.8434, 0.7358, 0.8597], ["O", 0.6232, 0.8106, 0.6146], ["O", 0.5695, 0.5046, 0.7036], ["B", 0.4844, 0.7608, 0.6259], ["O", 0.1935, 0.7506, 0.7502], ["O", 0.0332, 0.9996, 0.6117], ["O", 0.3744, 0.2564, 0.7076], ["O", 0.7547, 0.5857, 0.9642], ["B", 0.6486, 0.797, 0.9415], ["B", 0.9978, 0.7549, 0.6275], ["O", 0.3184, 0.5969, 0.678], ["B", 0.5641, 0.1677, 0.6771], ["B", 0.0019, 0.0273, 0.888], ["B", 0.8749, 0.7197, 0.726], ["O", 0.7905, 0.9063, 0.7964], ["O", 0.6511, 0.4468, 0.9252], ["O", 0.8728, 0.6271, 0.9108], ["B", 0.4936, 0.4621, 0.6347], ["O", 0.3575, 0.335, 0.976], ["B", 0.7328, 0.5548, 0.9077], ["O", 0.0015, 0.9705, 0.9127], ["O", 0.67, 0.3353, 0.9644], ["O", 0.1123, 0.2452, 0.7448], ["O", 0.2865, 0.052, 0.8454], ["Mg", 0.8372, 0.4329, 0.7993], ["B", 0.9677, 0.0323, 0.6883], ["B", 0.5377, 0.0225, 0.7997], ["O", 0.4619, 0.3698, 0.7451], ["O", 0.6636, 0.2864, 0.6885], ["O", 0.1341, 0.8555, 0.6157], ["O", 0.463, 0.4436, 0.6087], ["O", 0.5184, 0.6959, 0.9312], ["O", 0.4918, 0.798, 0.6529], ["B", 0.9561, 0.8072, 0.6768], ["O", 0.4528, 0.8144, 0.6994], ["B", 0.6954, 0.4565, 0.9528], ["B", 0.333, 0.4937, 0.666], ["O", 0.8997, 0.2568, 0.7962], ["Mg", 0.6475, 0.496, 0.7653], ["B", 0.0326, 0.7194, 0.8089], ["O", 0.2469, 0.137, 0.7498], ["B", 0.1554, 0.4769, 0.9499], ["O", 0.1589, 0.3661, 0.6112], ["O", 0.2724, 0.3351, 0.8072], ["O", 0.653, 0.3085, 0.8694], ["B", 0.8572, 0.1285, 0.8662], ["B", 0.8019, 0.0515, 0.7176], ["B", 0.0522, 0.713, 0.7559], ["O", 0.1261, 0.7864, 0.963], ["O", 0.6939, 0.1091, 0.6437], ["O", 0.8969, 0.0589, 0.8828], ["O", 0.5669, 0.0858, 0.7745], ["O", 0.6836, 0.3384, 0.7742], ["O", 0.2527, 0.709, 0.7952], ["O", 0.0787, 0.5473, 0.9589], ["O", 0.892, 0.6699, 0.6114], ["O", 0.4956, 0.0355, 0.6862], ["O", 0.2369, 0.3571, 0.6683], ["B", 0.2808, 0.7388, 0.7671], ["B", 0.3788, 0.0994, 0.8249], ["O", 0.0037, 0.4619, 0.6135], ["O", 0.3328, 0.2218, 0.8801], ["B", 0.9746, 0.7556, 0.8562], ["O", 0.5968, 0.9417, 0.8059], ["O", 0.0265, 0.0389, 0.7722], ["O", 0.0966, 0.0473, 0.868], ["O", 0.533, 0.1806, 0.6486], ["O", 0.5197, 0.4539, 0.8003], ["O", 0.0209, 0.1681, 0.6814], ["B", 0.7351, 0.2642, 0.8611], ["O", 0.8074, 0.9787, 0.6441], ["Mg", 0.5124, 0.2856, 0.8957], ["O", 0.9539, 0.9567, 0.9603], ["O", 0.2674, 0.5427, 0.9324], ["O", 0.652, 0.3153, 0.6109], ["B", 0.9409, 0.4539, 0.7403], ["O", 0.0249, 0.335, 0.6508], ["O", 0.7674, 0.8303, 0.9265], ["O", 0.0313, 0.4031, 0.7418], ["O", 0.3737, 0.7135, 0.9659], ["O", 0.7997, 0.3061, 0.834], ["O", 0.3679, 0.6917, 0.6117], ["O", 0.0288, 0.5881, 0.8137], ["O", 0.7728, 0.1773, 0.875], ["O", 0.8695, 0.1658, 0.7342], ["O", 0.7343, 0.7384, 0.6486], ["B", 0.9056, 0.9207, 0.9344], ["B", 0.1058, 0.6796, 0.9474], ["B", 0.0037, 0.2682, 0.7401], ["B", 0.7907, 0.0809, 0.6316], ["B", 0.1545, 0.999, 0.6146], ["O", 0.4819, 0.1355, 0.9207], ["O", 0.51, 0.0211, 0.9625], ["O", 0.4491, 0.0287, 0.8182], ["O", 0.1049, 0.6867, 0.9193], ["B", 0.6218, 0.2131, 0.7622], ["O", 0.8633, 0.9783, 0.7079], ["B", 0.5415, 0.955, 0.6993], ["O", 0.4057, 0.7531, 0.7589], ["O", 0.8572, 0.1453, 0.6089], ["B", 0.6537, 0.864, 0.7961]]}, "structure_after_r2scan": {"lattice_angstrom": [[9.567, 5.524, 0.0], [-9.567, 5.524, 0.0], [0.0, 0.0, 48.782]], "sites_fractional": [["Ga", 0.999, 0.4942, 0.5763], ["Ga", 0.1637, 0.8322, 0.5748], ["Ga", 0.9997, 0.0031, 0.5748], ["Ga", 0.1648, 0.3369, 0.5755], ["Ga", 0.3345, 0.6661, 0.5751], ["Ga", 0.3283, 0.1632, 0.5754], ["Ga", 0.4973, 0.4956, 0.5759], ["Ga", 0.6618, 0.8285, 0.575], ["Ga", 0.5, 0.0021, 0.5744], ["Ga", 0.6674, 0.3341, 0.574], ["Ga", 0.841, 0.6684, 0.5753], ["Ga", 0.8345, 0.1655, 0.5736], ["N", 0.1659, 0.6661, 0.5634], ["N", 0.3313, 0.9968, 0.5619], ["N", 0.1663, 0.1711, 0.5619], ["N", 0.3357, 0.5014, 0.562], ["N", 0.5011, 0.8353, 0.5619], ["N", 0.4968, 0.3292, 0.5626], ["N", 0.6679, 0.6635, 0.5639], ["N", 0.829, 0.9928, 0.5621], ["N", 0.6675, 0.1672, 0.5618], ["N", 0.8352, 0.4996, 0.5623], ["N", 0.0015, 0.8362, 0.561], ["N", 0.9978, 0.331, 0.5606], ["Ga", 0.1663, 0.6666, 0.5225], ["Ga", 0.3328, 0.9995, 0.5219], ["Ga", 0.1667, 0.1679, 0.5222], ["Ga", 0.3333, 0.4998, 0.5222], ["Ga", 0.5002, 0.8338, 0.5219], ["Ga", 0.499, 0.3325, 0.5222], ["Ga", 0.667, 0.666, 0.5226], ["Ga", 0.833, 0.9987, 0.5219], ["Ga", 0.667, 0.1668, 0.5218], ["Ga", 0.8343, 0.5001, 0.5222], ["Ga", 0.0003, 0.8339, 0.5217], ["Ga", 0.0002, 0.3334, 0.5216], ["N", 0.0, 0.5, 0.5088], ["N", 0.1667, 0.8333, 0.5088], ["N", 0.0, 0.0, 0.5088], ["N", 0.1667, 0.3333, 0.5088], ["N", 0.3333, 0.6667, 0.5088], ["N", 0.3333, 0.1667, 0.5088], ["N", 0.5, 0.5, 0.5088], ["N", 0.6667, 0.8333, 0.5088], ["N", 0.5, 0.0, 0.5088], ["N", 0.6667, 0.3333, 0.5088], ["N", 0.8333, 0.6667, 0.5088], ["N", 0.8333, 0.1667, 0.5088], ["Ga", 0.0, 0.5, 0.4687], ["Ga", 0.1667, 0.8333, 0.4687], ["Ga", 0.0, 0.0, 0.4687], ["Ga", 0.1667, 0.3333, 0.4687], ["Ga", 0.3333, 0.6667, 0.4687], ["Ga", 0.3333, 0.1667, 0.4687], ["Ga", 0.5, 0.5, 0.4687], ["Ga", 0.6667, 0.8333, 0.4687], ["Ga", 0.5, 0.0, 0.4687], ["Ga", 0.6667, 0.3333, 0.4687], ["Ga", 0.8333, 0.6667, 0.4687], ["Ga", 0.8333, 0.1667, 0.4687], ["N", 0.1667, 0.6667, 0.4556], ["N", 0.3333, 1.0, 0.4556], ["N", 0.1667, 0.1667, 0.4556], ["N", 0.3333, 0.5, 0.4556], ["N", 0.5, 0.8333, 0.4556], ["N", 0.5, 0.3333, 0.4556], ["N", 0.6667, 0.6667, 0.4556], ["N", 0.8333, 1.0, 0.4556], ["N", 0.6667, 0.1667, 0.4556], ["N", 0.8333, 0.5, 0.4556], ["N", 0.0, 0.8333, 0.4556], ["N", 1.0, 0.3333, 0.4556], ["Ga", 0.1667, 0.6667, 0.4154], ["Ga", 0.3333, 1.0, 0.4154], ["Ga", 0.1667, 0.1667, 0.4154], ["Ga", 0.3333, 0.5, 0.4154], ["Ga", 0.5, 0.8333, 0.4154], ["Ga", 0.5, 0.3333, 0.4154], ["Ga", 0.6667, 0.6667, 0.4154], ["Ga", 0.8333, 1.0, 0.4154], ["Ga", 0.6667, 0.1667, 0.4154], ["Ga", 0.8333, 0.5, 0.4154], ["Ga", 0.0, 0.8333, 0.4154], ["Ga", 1.0, 0.3333, 0.4154], ["N", 0.0, 0.5, 0.4023], ["N", 0.1667, 0.8333, 0.4023], ["N", 0.0, 0.0, 0.4023], ["N", 0.1667, 0.3333, 0.4023], ["N", 0.3333, 0.6667, 0.4023], ["N", 0.3333, 0.1667, 0.4023], ["N", 0.5, 0.5, 0.4023], ["N", 0.6667, 0.8333, 0.4023], ["N", 0.5, 0.0, 0.4023], ["N", 0.6667, 0.3333, 0.4023], ["N", 0.8333, 0.6667, 0.4023], ["N", 0.8333, 0.1667, 0.4023], ["Ga", 0.0, 0.5, 0.3622], ["Ga", 0.1667, 0.8333, 0.3622], ["Ga", 0.0, 0.0, 0.3622], ["Ga", 0.1667, 0.3333, 0.3622], ["Ga", 0.3333, 0.6667, 0.3622], ["Ga", 0.3333, 0.1667, 0.3622], ["Ga", 0.5, 0.5, 0.3622], ["Ga", 0.6667, 0.8333, 0.3622], ["Ga", 0.5, 0.0, 0.3622], ["Ga", 0.6667, 0.3333, 0.3622], ["Ga", 0.8333, 0.6667, 0.3622], ["Ga", 0.8333, 0.1667, 0.3622], ["N", 0.1667, 0.6667, 0.3491], ["N", 0.3333, 1.0, 0.3491], ["N", 0.1667, 0.1667, 0.3491], ["N", 0.3333, 0.5, 0.3491], ["N", 0.5, 0.8333, 0.3491], ["N", 0.5, 0.3333, 0.3491], ["N", 0.6667, 0.6667, 0.3491], ["N", 0.8333, 1.0, 0.3491], ["N", 0.6667, 0.1667, 0.3491], ["N", 0.8333, 0.5, 0.3491], ["N", 0.0, 0.8333, 0.3491], ["N", 1.0, 0.3333, 0.3491], ["H", 0.3333, 1.0, 0.3282], ["H", 0.1667, 0.1667, 0.3282], ["H", 0.3333, 0.5, 0.3282], ["H", 0.5, 0.8333, 0.3282], ["H", 0.6667, 0.6667, 0.3282], ["H", 0.6667, 0.1667, 0.3282], ["H", 0.8333, 0.5, 0.3282], ["H", 0.0, 0.8333, 0.3282], ["H", 1.0, 0.3333, 0.3282], ["Ga", 0.0126, 0.5045, 0.0], ["Ga", 0.1629, 0.8322, 0.9994], ["Ga", 0.9928, 0.9935, 0.9973], ["Ga", 0.188, 0.3357, 0.994], ["Ga", 0.3409, 0.6739, 0.0023], ["Ga", 0.3386, 0.1872, 0.9997], ["Ga", 0.4872, 0.4821, 0.0005], ["Ga", 0.6614, 0.8338, 0.0004], ["Ga", 0.499, 0.0025, 0.9999], ["Ga", 0.6742, 0.3373, 0.0009], ["Ga", 0.8261, 0.6594, 0.9988], ["Ga", 0.8383, 0.1673, 0.006], ["N", 0.1714, 0.6712, 0.0137], ["N", 0.3306, 0.0066, 0.0107], ["N", 0.1574, 0.1603, 0.0117], ["N", 0.3325, 0.5036, 0.0137], ["N", 0.5026, 0.8431, 0.0149], ["N", 0.5123, 0.3335, 0.016], ["N", 0.6583, 0.6616, 0.0116], ["N", 0.833, 0.998, 0.0136], ["N", 0.6694, 0.1674, 0.0127], ["N", 0.8442, 0.5025, 0.0127], ["N", 0.993, 0.8285, 0.0118], ["N", 0.0057, 0.3354, 0.0123], ["Ga", 0.1672, 0.6674, 0.0534], ["Ga", 0.3324, 0.0014, 0.052], ["Ga", 0.1644, 0.1662, 0.0519], ["Ga", 0.3324, 0.4995, 0.053], ["Ga", 0.5006, 0.8348, 0.0539], ["Ga", 0.5011, 0.3334, 0.0544], ["Ga", 0.6648, 0.6652, 0.0523], ["Ga", 0.8339, 0.9984, 0.0536], ["Ga", 0.6657, 0.1668, 0.0535], ["Ga", 0.8353, 0.5008, 0.0529], ["Ga", 0.9987, 0.8329, 0.0522], ["Ga", 0.0032, 0.3357, 0.0528], ["N", 0.0, 0.5, 0.0664], ["N", 0.1667, 0.8333, 0.0664], ["N", 0.0, 0.0, 0.0664], ["N", 0.1667, 0.3333, 0.0664], ["N", 0.3333, 0.6667, 0.0664], ["N", 0.3333, 0.1667, 0.0664], ["N", 0.5, 0.5, 0.0664], ["N", 0.6667, 0.8333, 0.0664], ["N", 0.5, 0.0, 0.0664], ["N", 0.6667, 0.3333, 0.0664], ["N", 0.8333, 0.6667, 0.0664], ["N", 0.8333, 0.1667, 0.0664], ["Ga", 0.0, 0.5, 0.1065], ["Ga", 0.1667, 0.8333, 0.1065], ["Ga", 0.0, 0.0, 0.1065], ["Ga", 0.1667, 0.3333, 0.1065], ["Ga", 0.3333, 0.6667, 0.1065], ["Ga", 0.3333, 0.1667, 0.1065], ["Ga", 0.5, 0.5, 0.1065], ["Ga", 0.6667, 0.8333, 0.1065], ["Ga", 0.5, 0.0, 0.1065], ["Ga", 0.6667, 0.3333, 0.1065], ["Ga", 0.8333, 0.6667, 0.1065], ["Ga", 0.8333, 0.1667, 0.1065], ["N", 0.1667, 0.6667, 0.1196], ["N", 0.3333, 1.0, 0.1196], ["N", 0.1667, 0.1667, 0.1196], ["N", 0.3333, 0.5, 0.1196], ["N", 0.5, 0.8333, 0.1196], ["N", 0.5, 0.3333, 0.1196], ["N", 0.6667, 0.6667, 0.1196], ["N", 0.8333, 1.0, 0.1196], ["N", 0.6667, 0.1667, 0.1196], ["N", 0.8333, 0.5, 0.1196], ["N", 0.0, 0.8333, 0.1196], ["N", 1.0, 0.3333, 0.1196], ["Ga", 0.1667, 0.6667, 0.1597], ["Ga", 0.3333, 1.0, 0.1597], ["Ga", 0.1667, 0.1667, 0.1597], ["Ga", 0.3333, 0.5, 0.1597], ["Ga", 0.5, 0.8333, 0.1597], ["Ga", 0.5, 0.3333, 0.1597], ["Ga", 0.6667, 0.6667, 0.1597], ["Ga", 0.8333, 1.0, 0.1597], ["Ga", 0.6667, 0.1667, 0.1597], ["Ga", 0.8333, 0.5, 0.1597], ["Ga", 0.0, 0.8333, 0.1597], ["Ga", 1.0, 0.3333, 0.1597], ["N", 0.0, 0.5, 0.1728], ["N", 0.1667, 0.8333, 0.1728], ["N", 0.0, 0.0, 0.1728], ["N", 0.1667, 0.3333, 0.1728], ["N", 0.3333, 0.6667, 0.1728], ["N", 0.3333, 0.1667, 0.1728], ["N", 0.5, 0.5, 0.1728], ["N", 0.6667, 0.8333, 0.1728], ["N", 0.5, 0.0, 0.1728], ["N", 0.6667, 0.3333, 0.1728], ["N", 0.8333, 0.6667, 0.1728], ["N", 0.8333, 0.1667, 0.1728], ["Ga", 0.0, 0.5, 0.213], ["Ga", 0.1667, 0.8333, 0.213], ["Ga", 0.0, 0.0, 0.213], ["Ga", 0.1667, 0.3333, 0.213], ["Ga", 0.3333, 0.6667, 0.213], ["Ga", 0.3333, 0.1667, 0.213], ["Ga", 0.5, 0.5, 0.213], ["Ga", 0.6667, 0.8333, 0.213], ["Ga", 0.5, 0.0, 0.213], ["Ga", 0.6667, 0.3333, 0.213], ["Ga", 0.8333, 0.6667, 0.213], ["Ga", 0.8333, 0.1667, 0.213], ["N", 0.1667, 0.6667, 0.2261], ["N", 0.3333, 1.0, 0.2261], ["N", 0.1667, 0.1667, 0.2261], ["N", 0.3333, 0.5, 0.2261], ["N", 0.5, 0.8333, 0.2261], ["N", 0.5, 0.3333, 0.2261], ["N", 0.6667, 0.6667, 0.2261], ["N", 0.8333, 1.0, 0.2261], ["N", 0.6667, 0.1667, 0.2261], ["N", 0.8333, 0.5, 0.2261], ["N", 0.0, 0.8333, 0.2261], ["N", 1.0, 0.3333, 0.2261], ["H", 0.3333, 1.0, 0.247], ["H", 0.1667, 0.1667, 0.247], ["H", 0.3333, 0.5, 0.247], ["H", 0.5, 0.8333, 0.247], ["H", 0.6667, 0.6667, 0.247], ["H", 0.6667, 0.1667, 0.247], ["H", 0.8333, 0.5, 0.247], ["H", 0.0, 0.8333, 0.247], ["H", 1.0, 0.3333, 0.247], ["B", 0.2655, 0.1432, 0.8658], ["O", 0.637, 0.58, 0.8372], ["O", 0.0375, 0.7821, 0.7315], ["B", 0.4788, 0.7197, 0.7758], ["B", 0.1888, 0.6233, 0.8056], ["O", 0.8684, 0.7343, 0.6978], ["B", 0.5193, 0.099, 0.9403], ["B", 0.7237, 0.3146, 0.7157], ["O", 0.8501, 0.4288, 0.7211], ["B", 0.1087, 0.1238, 0.7527], ["O", 0.0142, 0.9622, 0.677], ["B", 0.3977, 0.6617, 0.9426], ["O", 0.6292, 0.2272, 0.7343], ["O", 0.597, 0.7705, 0.7908], ["B", 0.725, 0.6383, 0.8592], ["B", 0.7187, 0.8305, 0.6396], ["O", 0.5048, 0.019, 0.612], ["O", 0.9398, 0.2001, 0.8403], ["B", 0.0866, 0.2938, 0.6663], ["O", 0.4623, 0.5187, 0.6615], ["O", 0.9875, 0.7595, 0.6554], ["O", 0.0555, 0.8197, 0.8284], ["O", 0.3867, 0.5778, 0.7763], ["B", 0.3236, 0.209, 0.7293], ["O", 0.6704, 0.5877, 0.8843], ["B", 0.3032, 0.4883, 0.796], ["O", 0.0665, 0.7931, 0.7812], ["O", 0.1217, 0.3676, 0.9615], ["B", 0.609, 0.3256, 0.6355], ["B", 0.4323, 0.3658, 0.8011], ["B", 0.6698, 0.5673, 0.8109], ["O", 0.8106, 0.7259, 0.7464], ["O", 0.5989, 0.4279, 0.6495], ["O", 0.9841, 0.5759, 0.758], ["B", 0.9024, 0.2794, 0.8234], ["B", 0.0195, 0.7037, 0.9007], ["O", 0.2046, 0.5097, 0.8093], ["Mg", 0.9012, 0.8347, 0.7822], ["B", 0.4111, 0.7348, 0.6766], ["O", 0.0629, 0.7489, 0.8741], ["O", 0.4429, 0.253, 0.807], ["Mg", 0.9741, 0.1274, 0.8027], ["B", 0.0646, 0.3995, 0.6241], ["Mg", 0.6765, 0.5916, 0.6817], ["B", 0.5816, 0.0956, 0.6324], ["B", 0.4895, 0.3658, 0.7213], ["O", 0.6681, 0.8794, 0.965], ["O", 0.286, 0.108, 0.6117], ["O", 0.6631, 0.0034, 0.7127], ["O", 0.7969, 0.6189, 0.7989], ["O", 0.8586, 0.7439, 0.8554], ["O", 0.6186, 0.8017, 0.6156], ["O", 0.6073, 0.4845, 0.7173], ["B", 0.4805, 0.7584, 0.6262], ["O", 0.2228, 0.7685, 0.7492], ["O", 0.0342, 0.0028, 0.6118], ["O", 0.3984, 0.2519, 0.7046], ["O", 0.7725, 0.604, 0.9632], ["B", 0.6564, 0.8129, 0.9411], ["B", 0.9942, 0.7613, 0.6272], ["O", 0.3129, 0.5957, 0.6784], ["B", 0.5775, 0.1751, 0.6777], ["B", 0.0281, 0.0624, 0.8898], ["B", 0.9047, 0.75, 0.7263], ["O", 0.8184, 0.937, 0.804], ["O", 0.6663, 0.4711, 0.9236], ["O", 0.8857, 0.6555, 0.9092], ["B", 0.5098, 0.4756, 0.6392], ["O", 0.3582, 0.3366, 0.9761], ["B", 0.7461, 0.5803, 0.9058], ["O", 0.0131, 0.9892, 0.9131], ["O", 0.6699, 0.3513, 0.9634], ["O", 0.102, 0.2426, 0.746], ["O", 0.2998, 0.0944, 0.8419], ["Mg", 0.8752, 0.4643, 0.7966], ["B", 0.964, 0.0416, 0.6883], ["B", 0.5648, 0.0586, 0.8023], ["O", 0.4175, 0.3182, 0.7467], ["O", 0.6839, 0.2916, 0.6884], ["O", 0.1319, 0.8563, 0.6152], ["O", 0.4793, 0.4777, 0.6133], ["O", 0.5274, 0.711, 0.9304], ["O", 0.4864, 0.7948, 0.6533], ["B", 0.9567, 0.8201, 0.6764], ["O", 0.4438, 0.8158, 0.6993], ["B", 0.7063, 0.4757, 0.9515], ["B", 0.3295, 0.489, 0.6691], ["O", 0.9293, 0.2843, 0.7967], ["Mg", 0.6887, 0.5289, 0.7588], ["B", 0.0673, 0.7491, 0.8072], ["O", 0.1986, 0.1022, 0.7361], ["B", 0.1633, 0.4893, 0.9491], ["O", 0.1566, 0.3686, 0.6116], ["O", 0.3096, 0.3703, 0.8026], ["O", 0.6945, 0.3594, 0.8692], ["B", 0.9044, 0.1865, 0.8685], ["B", 0.7993, 0.0561, 0.7187], ["B", 0.0814, 0.7334, 0.7544], ["O", 0.1333, 0.7958, 0.9626], ["O", 0.6942, 0.1026, 0.6445], ["O", 0.9408, 0.1185, 0.8864], ["O", 0.5908, 0.1176, 0.7767], ["O", 0.7138, 0.3694, 0.7731], ["O", 0.2901, 0.746, 0.7949], ["O", 0.0848, 0.5579, 0.9576], ["O", 0.8847, 0.678, 0.6118], ["O", 0.5031, 0.044, 0.6871], ["O", 0.2277, 0.3542, 0.6702], ["B", 0.3171, 0.7744, 0.7666], ["B", 0.4035, 0.1377, 0.8237], ["O", 0.007, 0.4722, 0.6129], ["O", 0.3599, 0.2393, 0.8817], ["B", 0.9925, 0.7708, 0.8538], ["O", 0.6316, 0.9869, 0.8098], ["O", 0.0391, 0.0451, 0.7742], ["O", 0.1198, 0.0773, 0.8695], ["O", 0.5464, 0.1896, 0.6493], ["O", 0.5566, 0.4864, 0.7933], ["O", 0.0024, 0.1732, 0.6802], ["B", 0.7801, 0.3184, 0.8614], ["O", 0.8044, 0.9694, 0.6438], ["Mg", 0.5424, 0.3056, 0.8954], ["O", 0.9623, 0.972, 0.9605], ["O", 0.2749, 0.5544, 0.9312], ["O", 0.6619, 0.3284, 0.6116], ["B", 0.957, 0.4716, 0.7396], ["O", 0.0274, 0.3528, 0.6511], ["O", 0.7769, 0.8503, 0.9262], ["O", 0.0373, 0.41, 0.7411], ["O", 0.3815, 0.7134, 0.9665], ["O", 0.8373, 0.349, 0.8337], ["O", 0.3637, 0.6939, 0.612], ["O", 0.0647, 0.6194, 0.8124], ["O", 0.8278, 0.245, 0.877], ["O", 0.8632, 0.1743, 0.7345], ["O", 0.7163, 0.7289, 0.6533], ["B", 0.9154, 0.9387, 0.9345], ["B", 0.1116, 0.6904, 0.9464], ["B", 0.0, 0.2724, 0.7403], ["B", 0.7895, 0.0738, 0.6317], ["B", 0.155, 0.0015, 0.6147], ["O", 0.5289, 0.1518, 0.9174], ["O", 0.5016, 0.033, 0.9625], ["O", 0.4736, 0.0639, 0.8204], ["O", 0.1126, 0.701, 0.9183], ["B", 0.6455, 0.2397, 0.7627], ["O", 0.8689, 0.9896, 0.7095], ["B", 0.5391, 0.9556, 0.7001], ["O", 0.4489, 0.8023, 0.7595], ["O", 0.8573, 0.1437, 0.6096], ["B", 0.6844, 0.9036, 0.8015]]}, "definitions": "The barrier for holes is the channel's valence edge less the insulator's, and that for electrons is the insulator's conduction edge less the channel's. By our own rule, the glass's valence edge passes over one filled level for every 20 anions, which in oxides usually puts it 0.2 to 0.7 eV under the highest, and with nitrogen can put it further. Its conduction edge passes over up to as many empty levels that are spread over fewer than ten atoms.", "run_times": ["r²SCAN and HSE06 on the channel's crystal (4 atoms): 11 s on 16 vCPUs (Intel Xeon).", "melt, quench and vibrations of the glass with PET-MAD, 6 runs (130 atoms): 1,581 to 2,892 s each on 4 vCPUs (AMD EPYC, Intel Xeon).", "r²SCAN relaxation of the glass in the DFT code, 6 runs (130 atoms): 589 to 1,254 s each on 16 vCPUs (Intel Xeon).", "levels of the glass in the DFT code, once with HSE06 and twice with dielectric-dependent PBE0, 6 runs (130 atoms): 321 to 657 s each on 16 vCPUs (Intel Xeon).", "melt and quench of the insulator on the channel with PET-MAD, 10 runs (319 atoms): 983 to 3,381 s each on 16 vCPUs (AMD EPYC, Intel Xeon).", "r²SCAN relaxation of the stack in the DFT code, 10 runs (409 atoms): 457 to 1,528 s each on 16 vCPUs (Intel Xeon)."]}